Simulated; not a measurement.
{"material": "WSeS on Mo₀.₅W₀.₅Se₂", "family": "stacked monolayers of transition-metal dichalcogenides", "design": {"first": "Mo0.5W0.5Se2", "second": "WSeS"}, "what": "The band offsets of one monolayer on another. The barrier for an electron is the second sheet's conduction edge less the first's, and for a hole the first's valence edge less the second's. Where a sheet's two faces are of different elements, the one named last faces the other sheet. A polar sheet's free structure may be given either way up. No sheet's stability was tested. Structures are Cartesian, in Å.", "method": "Each free sheet is relaxed in r²SCAN+rVV10 within its structure type, after a rough relaxation in PBEsol. Its band edges against the vacuum are HSE06's, with r²SCAN's shift by spin–orbit coupling. A slightly strained common cell, relaxed in r²SCAN+rVV10, adds the dipole that joining makes. It stands for a twisted or incommensurate stack, on which the spacing and binding depend. The sheets' mixing of states and screening of each other are left out, as are excitons, and an alloy is one ordered cell. All is in VASP, without spin polarisation.", "check_against_measurements": {"summary": "Five measured barriers for electrons, all between dichalcogenides of Mo, W or Pt, were missed by 0.07 eV on average, and the difference between two that share a sheet by 0.13 eV, against 0.29 for predicting no change. Three are differences of excitons' energies that neglect their binding, so are probably too small (Baranowski 2017, Catanzaro 2023, Zhao 2024), one is converted from a valence offset (Li 2021, with Goryca 2019's gaps), and the only one from tunnelling spectra was missed by 0.26 eV (Zhang 2025). No polar sheet, no sheet of Zr, Hf or Pd, and no gap or binding energy was checked.", "properties": {"barrier for electrons": {"bar": "missed, with only five measured junctions and four independent changes, where it asks for six of each (their error in a change was 0.13 eV, against 0.29 for predicting none)", "least_change_taken_as_resolved": "0.3 eV"}}, "failed": {"barrier for holes": "an error in a change of 1.12 eV, against a bar of 0.35 and 1.07 for predicting no change, mostly through three doubtful measurements among nine"}}, "first": {"name": "Mo0.5W0.5Se2", "formula": "MoWSe4", "structure_type": "trigonal prisms, with the metals ordered in a 2×2 cell", "edges_against_the_facing_vacuum_eV": {"r2SCAN": {"valence": -5.431, "conduction": -3.841}, "HSE06": {"valence": -5.625, "conduction": -3.689}, "HSE06_with_spin_orbit_shift": {"valence": -5.459, "conduction": -3.7}}, "edges_in_this_cell's_zone": ["K", "K"], "gap_eV": 1.759, "least_direct_gap_eV": 1.759, "vacuum_rise_from_far_to_facing_side_eV": -0.0, "before_relaxing": {"symbols": ["Se", "Mo", "Se", "Se", "Mo", "Se", "Se", "W", "Se", "Se", "W", "Se"], "cell": [[6.7072, 0.0, 0.0], [-3.3536, 5.808606, 0.0], [0.0, 0.0, 17.349461]], "positions": [[-0.0, 1.936202, 7.0], [0.0, 0.0, 8.674731], [-0.0, 1.936202, 10.349461], [-1.6768, 4.840505, 7.0], [-1.6768, 2.904303, 8.674731], [-1.6768, 4.840505, 10.349461], [3.3536, 1.936202, 7.0], [3.3536, 0.0, 8.674731], [3.3536, 1.936202, 10.349461], [1.6768, 4.840505, 7.0], [1.6768, 2.904303, 8.674731], [1.6768, 4.840505, 10.349461]]}, "relaxed": {"symbols": ["Se", "Mo", "Se", "Se", "Mo", "Se", "Se", "W", "Se", "Se", "W", "Se"], "cell": [[6.614551, 0.000337, 0.0], [-3.306984, 5.727864, 0.0], [0.0, 0.0, 17.327171]], "positions": [[0.001063, 1.909902, 7.0], [0.004813, 0.002779, 8.663585], [0.001063, 1.909902, 10.327171], [-1.652429, 4.773834, 7.0], [-1.648679, 2.866711, 8.663585], [-1.652429, 4.773834, 10.327171], [3.306635, 1.909087, 7.002465], [-0.004978, 5.72499, 8.663585], [3.306635, 1.909087, 10.324706], [1.653143, 4.773019, 7.002465], [1.648514, 2.861058, 8.663585], [1.653143, 4.773019, 10.324706]]}}, "second": {"name": "WSeS", "formula": "WSeS", "structure_type": "trigonal prisms, like MoS₂", "edges_against_the_facing_vacuum_eV": {"r2SCAN": {"valence": -5.966, "conduction": -4.127}, "HSE06": {"valence": -6.168, "conduction": -3.981}, "HSE06_with_spin_orbit_shift": {"valence": -5.938, "conduction": -4.034}}, "edges_in_this_cell's_zone": ["K", "K"], "gap_eV": 1.904, "least_direct_gap_eV": 1.904, "vacuum_rise_from_far_to_facing_side_eV": 0.709, "before_relaxing": {"symbols": ["S", "W", "Se"], "cell": [[3.1702, 0.0, 0.0], [-1.5851, 2.745474, 0.0], [0.0, 0.0, 17.387262]], "positions": [[0.0, 1.830316, 7.0], [0.0, 0.0, 8.583144], [0.0, 1.830316, 10.387262]]}, "relaxed": {"symbols": ["S", "W", "Se"], "cell": [[3.237731, 0.0, 0.0], [-1.618866, 2.803957, 0.0], [0.0, 0.0, 17.230382]], "positions": [[-0.0, 1.869305, 7.0], [-0.0, 0.0, 8.529773], [-0.0, 1.869305, 10.230382]]}}, "alignment": "type II, with electrons in WSeS and holes in Mo₀.₅W₀.₅Se₂, 1.45 eV apart", "barriers_from_first_into_second_eV": {"electron": -0.307, "hole": 0.451}, "stack": {"principal_strains": [[0.0096, 0.0095], [-0.0092, -0.0093]], "spacing_A": 3.467, "rigid_binding_meV_per_A2": 17.51, "rise_of_second_sheet_by_the_dipole_eV": 0.028, "before_relaxing": {"symbols": ["Se", "Mo", "Se", "Se", "Mo", "Se", "Se", "W", "Se", "Se", "W", "Se", "Se", "Mo", "Se", "Se", "Mo", "Se", "Se", "W", "Se", "Se", "W", "Se", "Se", "Mo", "Se", "Se", "Mo", "Se", "Se", "W", "Se", "Se", "W", "Se", "S", "W", "Se", "S", "W", "Se", "S", "W", "Se", "S", "W", "Se", "S", "W", "Se", "S", "W", "Se", "S", "W", "Se", "S", "W", "Se", "S", "W", "Se", "S", "W", "Se", "S", "W", "Se", "S", "W", "Se", "S", "W", "Se"], "cell": [[11.565447, 0.0, 0.0], [5.782222, 10.01626, 0.0], [0.0, 0.0, 23.896553]], "positions": [[7.71036, 10.015285, 7.0], [5.785028, 10.011402, 8.663585], [7.71036, 10.015285, 10.327171], [4.819416, 1.668402, 7.0], [2.894084, 1.664518, 8.663585], [4.819416, 1.668402, 10.327171], [7.709534, 6.678252, 7.002465], [5.779652, 0.005319, 8.663585], [7.709534, 6.678252, 10.324706], [10.600812, 8.347628, 7.002465], [8.670596, 8.352203, 8.663585], [10.600812, 8.347628, 10.324706], [7.710694, 3.337778, 7.0], [5.785362, 3.333895, 8.663585], [7.710694, 3.337778, 10.327171], [10.601972, 5.007155, 7.0], [8.67664, 5.003272, 8.663585], [10.601972, 5.007155, 10.327171], [7.709868, 0.000745, 7.002465], [11.562208, 3.344073, 8.663585], [7.709868, 0.000745, 10.324706], [10.601146, 1.670121, 7.002465], [8.67093, 1.674696, 8.663585], [10.601146, 1.670121, 10.324706], [13.49325, 6.676532, 7.0], [11.567918, 6.672648, 8.663585], [13.49325, 6.676532, 10.327171], [4.819082, 8.345909, 7.0], [14.459196, 8.342025, 8.663585], [4.819082, 8.345909, 10.327171], [13.492424, 3.339498, 7.002465], [5.779318, 6.682826, 8.663585], [13.492424, 3.339498, 10.324706], [4.818256, 5.008875, 7.002465], [14.453486, 5.01345, 8.663585], [4.818256, 5.008875, 10.324706], [13.209523, 8.131643, 13.666171], [14.543933, 9.415779, 15.195944], [13.209523, 8.131643, 16.896553], [12.320027, 5.049717, 13.666171], [13.654438, 6.333853, 15.195944], [12.320027, 5.049717, 16.896553], [11.430531, 1.96779, 13.666171], [12.764942, 3.251926, 15.195944], [11.430531, 1.96779, 16.896553], [10.095787, 7.361161, 13.666171], [11.430198, 8.645297, 15.195944], [10.095787, 7.361161, 16.896553], [9.206291, 4.279235, 13.666171], [10.540702, 5.563371, 15.195944], [9.206291, 4.279235, 16.896553], [8.316796, 1.197309, 13.666171], [9.651207, 2.481445, 15.195944], [8.316796, 1.197309, 16.896553], [6.982051, 6.59068, 13.666171], [8.316462, 7.874816, 15.195944], [6.982051, 6.59068, 16.896553], [6.092556, 3.508753, 13.666171], [7.426967, 4.792889, 15.195944], [6.092556, 3.508753, 16.896553], [5.20306, 0.426827, 13.666171], [6.537471, 1.710963, 15.195944], [5.20306, 0.426827, 16.896553], [3.868316, 5.820198, 13.666171], [5.202727, 7.104334, 15.195944], [3.868316, 5.820198, 16.896553], [2.97882, 2.738272, 13.666171], [4.313231, 4.022408, 15.195944], [2.97882, 2.738272, 16.896553], [7.871547, 9.672606, 13.666171], [3.423736, 0.940482, 15.195944], [7.871547, 9.672606, 16.896553], [16.323258, 8.902124, 13.666171], [0.31, 0.17, 15.195944], [16.323258, 8.902124, 16.896553]]}, "relaxed": {"symbols": ["Se", "Mo", "Se", "Se", "Mo", "Se", "Se", "W", "Se", "Se", "W", "Se", "Se", "Mo", "Se", "Se", "Mo", "Se", "Se", "W", "Se", "Se", "W", "Se", "Se", "Mo", "Se", "Se", "Mo", "Se", "Se", "W", "Se", "Se", "W", "Se", "S", "W", "Se", "S", "W", "Se", "S", "W", "Se", "S", "W", "Se", "S", "W", "Se", "S", "W", "Se", "S", "W", "Se", "S", "W", "Se", "S", "W", "Se", "S", "W", "Se", "S", "W", "Se", "S", "W", "Se", "S", "W", "Se"], "cell": [[11.565447, 0.0, 0.0], [5.782222, 10.01626, 0.0], [0.0, 0.0, 24.028562]], "positions": [[7.710768, 10.014482, 7.0], [5.784625, 10.010736, 8.652945], [7.709714, 10.017452, 10.302192], [4.819776, 1.667618, 7.000559], [2.894375, 1.665275, 8.653763], [4.819633, 1.67041, 10.310886], [7.709238, 6.679072, 7.00333], [5.779626, 0.006005, 8.655255], [7.71299, 6.67885, 10.302432], [10.600339, 8.348306, 7.00365], [8.671453, 8.352664, 8.654397], [10.60245, 8.35188, 10.306356], [7.711276, 3.336983, 7.000636], [5.786112, 3.333374, 8.654161], [7.711193, 3.336522, 10.312039], [10.602576, 5.006346, 7.000678], [8.677814, 5.002198, 8.654305], [10.602166, 5.007398, 10.311902], [7.709444, 0.001299, 7.003734], [11.561609, 3.344385, 8.655656], [7.708126, 0.000493, 10.307711], [10.600818, 1.670741, 7.003485], [8.669999, 1.674323, 8.654981], [10.596299, 1.669654, 10.304198], [13.493722, 6.675663, 7.000687], [11.568568, 6.672115, 8.655338], [13.494228, 6.674305, 10.311865], [4.819598, 8.345036, 7.000098], [14.458811, 8.340639, 8.654283], [4.819734, 8.341285, 10.304315], [13.491937, 3.340295, 7.003729], [5.780008, 6.681777, 8.654475], [13.489293, 3.341389, 10.307111], [4.817838, 5.009736, 7.003685], [14.453585, 5.013397, 8.655993], [4.820115, 5.007203, 10.30727], [13.208699, 8.132323, 13.772686], [14.542966, 9.416626, 15.315639], [13.209086, 8.132239, 17.027596], [12.321424, 5.050463, 13.771583], [13.654289, 6.334695, 15.31497], [12.320557, 5.04933, 17.027676], [11.433303, 1.970159, 13.776048], [12.76593, 3.252612, 15.315079], [11.430277, 1.968111, 17.027558], [10.093721, 7.357809, 13.775045], [11.42975, 8.644618, 15.315018], [10.09511, 7.36103, 17.027342], [9.206528, 4.279681, 13.772792], [10.541303, 5.562537, 15.315129], [9.206658, 4.279485, 17.027218], [8.318953, 1.198892, 13.772472], [9.651161, 2.481959, 15.314732], [8.317201, 1.197226, 17.027125], [6.978002, 6.590534, 13.778955], [8.315994, 7.873185, 15.31679], [6.982211, 6.590959, 17.027549], [6.091185, 3.508759, 13.771333], [7.426594, 4.792879, 15.314956], [6.092591, 3.508677, 17.02727], [5.204238, 0.423081, 13.772281], [6.538065, 1.710676, 15.313738], [5.202933, 0.42705, 17.026907], [3.865925, 5.822326, 13.77349], [5.201572, 7.105035, 15.316925], [3.868806, 5.820553, 17.027074], [2.980714, 2.737846, 13.773229], [4.313608, 4.022799, 15.31411], [2.979047, 2.738455, 17.026822], [7.87176, 9.669513, 13.781534], [3.424665, 0.940291, 15.315052], [7.871566, 9.672776, 17.028562], [16.322278, 8.905205, 13.780862], [0.309599, 0.17094, 15.317876], [16.323061, 8.902241, 17.028346]]}}, "run_times": ["r²SCAN+rVV10 relaxation of a free sheet in VASP, on 5×5 k-points (12 atoms): 2,702 s on 16 vCPUs (Intel Xeon).", "r²SCAN and HSE06 bands of a free sheet in VASP, on 6×6 k-points (12 atoms): 463 s on 60 vCPUs (Intel Xeon).", "r²SCAN bands of a free sheet with spin–orbit coupling in VASP, on 6×6 k-points (12 atoms): 241 s on 60 vCPUs (Intel Xeon).", "r²SCAN+rVV10 relaxation of a free sheet in VASP, on 10×10 k-points (3 atoms): 328 s on 16 vCPUs (Intel Xeon).", "r²SCAN and HSE06 bands of a free sheet in VASP, on 18×18 k-points (3 atoms): 591 s on 16 vCPUs (AMD EPYC).", "r²SCAN bands of a free sheet with spin–orbit coupling in VASP, on 36×36 k-points (3 atoms): 524 s on 16 vCPUs (AMD EPYC).", "r²SCAN+rVV10 search for the stack's spacing in VASP, on 2×2 k-points (75 atoms): 1,209 s on 60 vCPUs (Intel Xeon).", "r²SCAN+rVV10 relaxation of the stack in VASP, on 2×2 k-points (75 atoms): 1,109 s on 60 vCPUs (AMD EPYC).", "r²SCAN+rVV10 energy and dipole of the stack in VASP, on 2×2 k-points (75 atoms): 608 s on 60 vCPUs (AMD EPYC).", "r²SCAN+rVV10 energy and dipole of the stack's lower sheet in VASP, on 2×2 k-points (36 atoms): 345 s on 60 vCPUs (AMD EPYC).", "r²SCAN+rVV10 energy and dipole of the stack's upper sheet in VASP, on 2×2 k-points (39 atoms): 345 s on 60 vCPUs (AMD EPYC)."]}